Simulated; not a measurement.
{"material": "Ba on Ga₂AsP(001)", "family": "semiconductors under one contact", "design": {"semiconductor": "Ga2AsP", "face": "(001)", "contact": "Ba"}, "name": "Ba on Ga₂AsP(001)", "semiconductor": "Ga2AsP", "semiconductor_face": "(001)", "contact": "Ba", "contact_structure": "bcc", "contact_space_group": "Im-3m", "spin": "none, so any magnetic order is left out", "terminating_element": null, "segregated_element": null, "method": "Periodic cells of alternating semiconductor and contact, each with two interfaces and its own orientation of the contact, which takes the strain. The learned potential PET-MAD chose each cell's endings and arrangement. Our DFT code then relaxed all but the semiconductor's middle in r²SCAN (PAW, 480 eV). A barrier joins r²SCAN's Fermi level to the bulk's HSE06 band edges through the electrostatic potential in that middle, with spin–orbit coupling in the valence edge. It and the interface energy are means of the cell's two interfaces. The interface energy is against the bulk semiconductor and the strained contact, whose strain energy is the learned potential's, at the chemical potentials given, which are in the middle of any range that is left free, and against the pure element for any added atoms. That with no reservoir has each cell at the potentials that favour it least, of those that the two crystals allow with the difference between the two mixed elements held as given. A relaxation has settled once its forces are under 0.12 eV/Å and the next step promises under 0.03 eV, or once they are under 0.35 eV/Å and two steps have gained under 0.03 eV.", "check_against_measurements": {"summary": "The calculated electron barriers were compared with 84 published values, for cleanly laid metals and a few silicides on 16 semiconductors, and their difference between two semiconductors under one contact was 0.42 eV off (root mean square), or 0.38 eV without two partly finished cases. Diamond, SiC, GaN and ZnO were then set aside, as their barriers had been 0.6 to 1.2 eV off in separate checks of changing the contact, and on the other eleven it was 0.30 eV off, against 0.58 eV for predicting none, with barriers that were 0.16 eV too low on average, and nearly 0.4 eV on ZnS, ZnTe and CdTe. The difference between two contacts on one III–V crystal was worse than predicting none, and so was that between two nitrides or other such compounds on Si or Ge. On Ge, counting a later comparison, six of the seven contacts that were calculated under 0.35 eV measure 0.49 to 0.60. The ordered alloys, InAs, GaSb, AlSb, AlP, BP, BAs, BeTe, CdSe, the polar faces of CdS, compound contacts on any of these but Si and Ge, hole barriers, interface energies and the effect of changing the face are unchecked.", "properties": {"electron barrier": {"bar": "missed, with an error in a change of 0.42 eV, against a bar of 0.40 and 1.50 for predicting no change, once two partly finished cases are counted", "least_change_taken_as_resolved": "0.45 eV"}}, "failed": {"a barrier's change between two contacts on one III–V crystal": "an error in a change of 0.22 eV, against a bar of 0.40 and 0.17 for predicting no change", "a barrier's change between two nitrides or other such compounds on Si or Ge": "an error in a change of 0.36 eV, against a bar of 0.40 and 0.26 for predicting no change"}}, "notes": ["arsenic's chemical potential is against its layers as r²SCAN relaxed them, which lie much further apart than in grey arsenic", "every interface is clean and at 0 K; the search lets the outer 3 to 4 Å of each crystal mix, which for a reactive metal can take up most or all of the contact, as that may be only 11 Å thick", "the search is short and can miss the lowest arrangement, and the barriers have no image lowering or band bending", "the k-mesh is shifted to leave out the zone's centre, so states at a band's very edge aren't sampled; a negative barrier means that the Fermi level lies in the band, and its size is rough", "VASP supplied the band edges' small steps from the k-mesh to the true extrema, and the spin–orbit shift", "the two mixed elements' chemical potentials differ as the energies of formation of GaAs and GaP do, or as nearly as the contact allows", "Ga₂AsP is an ordered crystal, which stands for the alloy with equal parts"], "caution": "Some of these results are doubtful; see the notes after them.", "electron_barrier_eV": 1.11, "hole_barrier_eV": 0.7, "hse06_band_gap_eV": 1.81, "interface_energy_J_per_m2": -1.76, "interface_energy_with_no_reservoir_J_per_m2": -1.44, "values_are": "means over the cells", "cells_without_a_result": 0, "barrier_standard_error_eV": 0.17, "barrier_standard_error_is": "from the difference between a cell's two interfaces", "chemical_potentials_against_the_elements_eV": {"Ga": -0.44, "As": -0.44, "P": -0.59, "Ba": 0.0}, "cells": [{"contact_face": "(211)", "contact_strains_percent": [5.5, -6.9], "area_angstrom2": 61.8, "formula": "As21Ba16Ga36P21", "electron_barrier_eV": 0.99, "hole_barrier_eV": 0.81, "interface_energy_J_per_m2": -2.0, "rough_electron_barriers_at_the_semiconductors_upper_and_lower_faces_from_the_field_in_its_middle_eV": [1.31, 0.68], "k_mesh": [4, 4, 1], "largest_force_eV_per_angstrom": 0.07, "relaxation_settled": true, "thickest_mixed_layer_angstrom": 4.7, "contact_atoms": 16, "contact_atoms_over_3.6_angstrom_from_the_semiconductors": 0, "structure_from_the_learned_potential": {"lattice_angstrom": [[0.0, 7.861, 0.0], [-7.861, -3.931, 0.0], [-7.156, -4.307, 40.384]], "species": ["Ba", "P", "P", "Ba", "Ba", "Ba", "Ba", "P", "P", "Ga", "Ba", "Ga", "Ga", "Ga", "As", "As", "As", "As", "Ga", "Ga", "Ga", "Ga", "P", "P", "P", "P", "Ga", "Ga", "Ga", "Ga", "As", "As", "As", "As", "Ga", "Ga", "Ga", "Ga", "P", "P", "P", "P", "Ga", "Ga", "Ga", "Ga", "As", "As", "As", "As", "Ga", "Ga", "Ga", "Ga", "P", "P", "P", "P", "Ga", "Ga", "Ga", "Ga", "As", "As", "As", "As", "Ga", "Ga", "Ga", "Ga", "P", "P", "P", "P", "Ga", "Ga", "Ga", "Ga", "As", "As", "As", "As", "Ba", "Ba", "Ba", "Ba", "P", "As", "Ba", "Ba", "Ba", "Ba", "Ba", "Ba"], "cartesian_positions_angstrom": [[-3.162, -0.211, -18.443], [-5.772, 0.551, -16.33], [-2.357, 3.836, -15.157], [-0.337, 1.554, -14.763], [-4.168, -1.637, -14.476], [0.024, 5.608, -14.034], [-4.329, 1.926, -13.803], [-2.102, -0.128, -12.617], [-6.11, 4.355, -12.598], [-6.562, -0.902, -12.187], [-1.876, 3.856, -11.592], [-4.197, -0.268, -11.282], [-0.235, 0.025, -11.087], [-4.978, 3.945, -10.633], [-7.805, 1.825, -9.923], [-3.977, 1.839, -9.862], [-7.757, -1.84, -9.836], [-3.901, 5.864, -9.606], [-5.948, 1.934, -8.33], [-1.904, 2.006, -8.361], [-1.8, 5.888, -8.311], [-5.925, -1.979, -8.21], [-5.908, 0.006, -6.941], [-5.905, 3.888, -6.957], [-1.951, 0.019, -7.028], [-1.956, 3.932, -6.975], [-3.93, 0.0, -5.61], [-3.93, 3.931, -5.61], [0.0, 0.0, -5.61], [0.0, 3.931, -5.61], [-3.93, 1.965, -4.171], [-3.93, 5.896, -4.171], [-7.861, -1.965, -4.171], [-7.861, 1.965, -4.171], [-5.896, 1.965, -2.731], [-5.896, -1.965, -2.731], [-1.965, 1.965, -2.731], [-1.965, 5.896, -2.731], [-5.896, 0.0, -1.39], [-5.896, 3.931, -1.39], [-1.965, 0.0, -1.39], [-1.965, 3.931, -1.39], [-3.93, 0.0, -0.048], [-3.93, 3.931, -0.048], [0.0, 0.0, -0.048], [0.0, 3.931, -0.048], [-3.93, 1.965, 1.39], [-3.93, 5.896, 1.39], [-7.861, -1.965, 1.39], [-7.861, 1.965, 1.39], [-5.896, 1.965, 2.83], [-5.896, -1.965, 2.83], [-1.965, 1.965, 2.83], [-1.965, 5.896, 2.83], [-5.896, 0.0, 4.172], [-5.896, 3.931, 4.172], [-1.965, 0.0, 4.172], [-1.965, 3.931, 4.172], [-3.93, 0.0, 5.513], [-3.93, 3.931, 5.513], [0.0, 0.0, 5.513], [0.0, 3.931, 5.513], [-3.928, 1.966, 6.946], [-3.937, 5.893, 6.945], [-7.846, -1.967, 6.954], [-7.879, 1.968, 6.948], [-5.904, 1.975, 8.363], [-1.953, 1.974, 8.364], [-1.989, 5.899, 8.377], [-5.882, -1.96, 8.404], [-1.976, 3.93, 9.71], [-5.877, 0.03, 9.726], [-5.881, 3.916, 9.753], [-1.985, 0.013, 9.698], [-3.894, 3.926, 11.102], [-7.865, 0.007, 11.022], [-3.922, 0.043, 11.089], [-7.891, 3.9, 11.034], [-3.89, 5.931, 12.499], [-0.176, 1.973, 12.471], [-3.917, 1.948, 12.803], [-7.772, 1.928, 12.588], [-1.77, -0.102, 14.199], [-5.923, 4.136, 13.985], [-6.083, -0.336, 14.168], [-1.973, 4.201, 14.404], [-3.915, -1.539, 16.37], [-1.051, 2.323, 17.004], [-6.247, -2.612, 18.43], [-1.705, -2.582, 18.361], [-11.181, -2.477, 19.614], [-3.973, 1.593, 15.983], [-12.86, -8.682, 22.76], [-7.774, -8.222, 22.469]]}, "structure_relaxed_in_r2scan": {"lattice_angstrom": [[0.0, 7.861, 0.0], [-7.861, -3.931, 0.0], [-8.426, -3.243, 40.513]], "species": ["Ba", "P", "P", "Ba", "Ba", "Ba", "Ba", "P", "P", "Ga", "Ba", "Ga", "Ga", "Ga", "As", "As", "As", "As", "Ga", "Ga", "Ga", "Ga", "P", "P", "P", "P", "Ga", "Ga", "Ga", "Ga", "As", "As", "As", "As", "Ga", "Ga", "Ga", "Ga", "P", "P", "P", "P", "Ga", "Ga", "Ga", "Ga", "As", "As", "As", "As", "Ga", "Ga", "Ga", "Ga", "P", "P", "P", "P", "Ga", "Ga", "Ga", "Ga", "As", "As", "As", "As", "Ga", "Ga", "Ga", "Ga", "P", "P", "P", "P", "Ga", "Ga", "Ga", "Ga", "As", "As", "As", "As", "Ba", "Ba", "Ba", "Ba", "P", "As", "Ba", "Ba", "Ba", "Ba", "Ba", "Ba"], "cartesian_positions_angstrom": [[-4.319, -1.721, -18.024], [-5.943, 0.221, -16.119], [-2.54, 4.024, -15.766], [-0.379, 1.78, -15.108], [-4.293, -1.692, -14.251], [-0.182, 5.766, -14.141], [-4.39, 2.031, -13.919], [-2.183, 0.07, -12.655], [-6.266, 4.319, -12.743], [-6.701, -0.817, -12.064], [-2.018, 3.836, -11.384], [-4.202, -0.163, -11.218], [-0.292, 0.036, -11.152], [-5.388, 3.961, -10.49], [-7.841, 1.835, -9.925], [-4.01, 1.882, -9.822], [-7.773, -1.864, -9.813], [-3.899, 5.863, -9.662], [-5.973, 1.939, -8.328], [-1.963, 1.989, -8.338], [-1.853, 5.913, -8.316], [-5.892, -1.96, -8.226], [-5.909, 0.014, -6.929], [-5.905, 3.901, -6.961], [-1.946, 0.022, -6.984], [-1.959, 3.942, -6.966], [-3.93, 0.0, -5.61], [-3.93, 3.931, -5.61], [0.0, 0.0, -5.61], [0.0, 3.931, -5.61], [-3.93, 1.965, -4.171], [-3.93, 5.896, -4.171], [-7.861, -1.965, -4.171], [-7.861, 1.965, -4.171], [-5.896, 1.965, -2.731], [-5.896, -1.965, -2.731], [-1.965, 1.965, -2.731], [-1.965, 5.896, -2.731], [-5.896, 0.0, -1.39], [-5.896, 3.931, -1.39], [-1.965, 0.0, -1.39], [-1.965, 3.931, -1.39], [-3.93, 0.0, -0.048], [-3.93, 3.931, -0.048], [0.0, 0.0, -0.048], [0.0, 3.931, -0.048], [-3.93, 1.965, 1.39], [-3.93, 5.896, 1.39], [-7.861, -1.965, 1.39], [-7.861, 1.965, 1.39], [-5.896, 1.965, 2.83], [-5.896, -1.965, 2.83], [-1.965, 1.965, 2.83], [-1.965, 5.896, 2.83], [-5.896, 0.0, 4.172], [-5.896, 3.931, 4.172], [-1.965, 0.0, 4.172], [-1.965, 3.931, 4.172], [-3.93, 0.0, 5.513], [-3.93, 3.931, 5.513], [0.0, 0.0, 5.513], [0.0, 3.931, 5.513], [-3.929, 1.963, 6.95], [-3.938, 5.892, 6.952], [-7.845, -1.969, 6.942], [-7.863, 1.962, 6.943], [-5.902, 1.952, 8.392], [-1.946, 1.952, 8.375], [-1.968, 5.881, 8.387], [-5.896, -1.981, 8.416], [-1.95, 3.908, 9.712], [-5.902, -0.003, 9.735], [-5.904, 3.9, 9.743], [-1.951, -0.01, 9.708], [-3.908, 3.888, 11.052], [-7.87, -0.009, 11.094], [-3.91, -0.013, 11.047], [-7.881, 3.892, 11.1], [-3.856, 5.873, 12.474], [-0.059, 1.943, 12.558], [-3.921, 1.924, 12.594], [-7.861, 1.933, 12.628], [-1.949, -0.062, 14.303], [-5.826, 4.016, 14.06], [-5.872, -0.161, 14.113], [-2.017, 3.883, 14.256], [-3.915, -1.874, 16.338], [-1.12, 1.917, 17.247], [-6.049, -3.013, 18.15], [-1.611, -2.843, 18.181], [-8.953, -2.392, 20.53], [-4.06, 0.769, 17.97], [-12.653, -8.828, 22.572], [-8.854, -6.144, 22.569]]}}, {"contact_face": "(110)", "contact_strains_percent": [5.2, -5.6], "area_angstrom2": 108.1, "formula": "As39Ba30Ga63P33", "electron_barrier_eV": 1.22, "hole_barrier_eV": 0.59, "interface_energy_J_per_m2": -1.53, "rough_electron_barriers_at_the_semiconductors_upper_and_lower_faces_from_the_field_in_its_middle_eV": [1.07, 1.37], "k_mesh": [4, 2, 1], "largest_force_eV_per_angstrom": 0.068, "relaxation_settled": true, "thickest_mixed_layer_angstrom": 4.6, "contact_atoms": 30, "contact_atoms_over_3.6_angstrom_from_the_semiconductors": 6, "structure_from_the_learned_potential": {"lattice_angstrom": [[-7.861, 3.931, 0.0], [-3.93, -11.792, 0.0], [-2.008, 2.113, 43.483]], "species": ["As", "As", "Ba", "Ba", "Ba", "Ba", "Ba", "Ba", "P", "P", "P", "P", "P", "Ga", "Ga", "Ga", "Ga", "Ga", "Ga", "Ga", "As", "As", "As", "As", "As", "As", "As", "Ga", "Ga", "Ga", "Ga", "Ga", "Ga", "Ga", "P", "P", "P", "P", "P", "P", "P", "Ga", "Ga", "Ga", "Ga", "Ga", "Ga", "Ga", "As", "As", "As", "As", "As", "As", "As", "Ga", "Ga", "Ga", "Ga", "Ga", "Ga", "Ga", "P", "P", "P", "P", "P", "P", "P", "Ga", "Ga", "Ga", "Ga", "Ga", "Ga", "Ga", "As", "As", "As", "As", "As", "As", "As", "Ga", "Ga", "Ga", "Ga", "Ga", "Ga", "Ga", "P", "P", "P", "P", "P", "P", "P", "Ga", "Ga", "Ga", "Ga", "Ga", "Ga", "Ga", "As", "As", "As", "As", "As", "As", "As", "Ga", "Ga", "Ga", "Ga", "Ga", "Ga", "Ga", "P", "P", "P", "P", "P", "P", "P", "Ga", "Ga", "Ga", "Ga", "Ga", "Ga", "Ga", "As", "As", "As", "As", "As", "As", "As", "Ba", "Ba", "Ba", "Ba", "Ba", "Ba", "As", "As", "Ba", "Ba", "Ba", "Ba", "Ba", "Ba", "Ba", "Ba", "Ba", "Ba", "Ba", "Ba", "Ba", "Ba", "Ba", "Ba", "Ba", "Ba"], "cartesian_positions_angstrom": [[-9.206, -3.441, -16.706], [-6.345, -7.696, -15.923], [-8.301, -5.626, -13.975], [-4.182, 2.069, -14.037], [-7.669, -2.047, -14.053], [-8.008, 2.089, -13.914], [-3.901, -1.957, -13.705], [-5.141, -8.232, -12.126], [-10.206, -7.562, -12.678], [-5.802, -4.266, -12.638], [-2.067, 0.309, -12.563], [-5.973, 0.045, -12.532], [-1.947, -4.244, -12.516], [-10.182, -2.866, -12.236], [-8.219, -7.774, -11.354], [-4.006, 0.132, -11.103], [-7.842, -0.022, -11.076], [-4.087, -11.622, -11.082], [-3.967, -4.077, -11.102], [-7.838, -3.815, -11.195], [-3.789, -6.125, -9.874], [-7.911, -5.86, -9.826], [-7.924, -9.684, -9.742], [-3.925, -9.682, -9.676], [-3.925, -1.966, -9.803], [-7.912, 2.026, -9.769], [-7.782, -1.954, -9.636], [-5.893, -9.817, -8.288], [-9.832, -5.903, -8.282], [-5.936, 1.989, -8.301], [-5.855, -5.957, -8.426], [-1.987, -1.972, -8.309], [-1.956, -5.912, -8.288], [-5.808, -1.969, -8.252], [-9.828, -7.862, -6.942], [-9.819, -3.93, -6.942], [-1.972, -3.939, -6.965], [-5.901, -7.845, -6.959], [-5.871, -3.984, -7.001], [-5.891, 0.01, -6.951], [-1.985, -0.01, -6.964], [-7.861, -7.862, -5.61], [-7.861, -3.931, -5.61], [-7.861, 0.0, -5.61], [-3.93, -7.862, -5.61], [-3.93, -3.931, -5.61], [-3.93, 0.0, -5.61], [0.0, 0.0, -5.61], [-7.861, -5.896, -4.171], [-7.861, -1.965, -4.171], [-7.861, 1.965, -4.171], [-3.93, -5.896, -4.171], [-3.93, -1.965, -4.171], [-3.93, 1.965, -4.171], [-3.93, -9.827, -4.171], [-9.826, -5.896, -2.731], [-9.826, -1.965, -2.731], [-1.965, -1.965, -2.731], [-5.896, -5.896, -2.731], [-5.896, -1.965, -2.731], [-5.896, 1.965, -2.731], [-5.896, -9.827, -2.731], [-9.826, -7.862, -1.39], [-9.826, -3.931, -1.39], [-1.965, -3.931, -1.39], [-5.896, -7.862, -1.39], [-5.896, -3.931, -1.39], [-5.896, 0.0, -1.39], [-1.965, 0.0, -1.39], [-7.861, -7.862, -0.048], [-7.861, -3.931, -0.048], [-7.861, 0.0, -0.048], [-3.93, -7.862, -0.048], [-3.93, -3.931, -0.048], [-3.93, 0.0, -0.048], [0.0, 0.0, -0.048], [-7.861, -5.896, 1.39], [-7.861, -1.965, 1.39], [-7.861, 1.965, 1.39], [-3.93, -5.896, 1.39], [-3.93, -1.965, 1.39], [-3.93, 1.965, 1.39], [-3.93, -9.827, 1.39], [-9.826, -5.896, 2.83], [-9.826, -1.965, 2.83], [-1.965, -1.965, 2.83], [-5.896, -5.896, 2.83], [-5.896, -1.965, 2.83], [-5.896, 1.965, 2.83], [-5.896, -9.827, 2.83], [-9.826, -7.862, 4.172], [-9.826, -3.931, 4.172], [-1.965, -3.931, 4.172], [-5.896, -7.862, 4.172], [-5.896, -3.931, 4.172], [-5.896, 0.0, 4.172], [-1.965, 0.0, 4.172], [-7.861, -7.862, 5.513], [-7.861, -3.931, 5.513], [-7.861, 0.0, 5.513], [-3.93, -7.862, 5.513], [-3.93, -3.931, 5.513], [-3.93, 0.0, 5.513], [0.0, 0.0, 5.513], [-7.844, -5.898, 6.957], [-7.848, -1.953, 6.949], [-7.863, 1.955, 6.945], [-3.952, -5.884, 6.943], [-3.933, -1.962, 6.965], [-3.893, 1.952, 6.947], [-3.95, -9.831, 6.949], [-9.835, -5.904, 8.346], [-1.973, -5.814, 8.334], [-5.873, 1.893, 8.333], [-1.961, -1.957, 8.396], [-5.896, -1.969, 8.418], [-5.892, -5.898, 8.424], [-5.884, -9.828, 8.432], [-9.767, -7.938, 9.618], [-9.897, -3.867, 9.6], [-1.905, -0.014, 9.774], [-5.924, -3.934, 9.776], [-5.885, -7.861, 9.798], [-1.99, -3.895, 9.764], [-5.866, -0.01, 9.771], [-8.003, -3.822, 10.949], [-7.711, 3.822, 11.017], [-7.891, -7.951, 11.078], [-3.875, -7.756, 11.104], [-3.872, -0.031, 11.136], [-7.858, 0.043, 11.1], [-3.954, -3.932, 11.156], [-11.075, -5.929, 12.423], [-8.54, -5.848, 12.424], [-7.564, -9.85, 12.604], [-8.047, -1.972, 12.527], [-4.237, -5.904, 12.669], [-7.707, 2.018, 12.704], [-3.886, -1.967, 12.696], [-5.876, -0.149, 14.146], [-1.986, -3.925, 14.16], [-6.28, -3.991, 14.072], [-1.564, 0.376, 14.27], [-2.503, -7.692, 14.61], [-9.339, -8.146, 14.423], [-4.496, -9.029, 16.924], [-7.82, -2.166, 16.61], [-6.369, -6.684, 17.783], [-10.116, -2.899, 18.735], [-3.141, 1.233, 18.275], [-10.741, -7.162, 18.587], [-5.186, -2.684, 18.406], [-8.003, 0.678, 18.048], [-4.757, -8.881, 22.111], [-7.951, -5.552, 21.729], [-1.884, -1.331, 21.73], [-9.23, -9.434, 21.777], [-4.176, -4.494, 23.711], [-7.066, -1.295, 22.099], [-10.408, -7.205, 25.398], [-5.885, -7.405, 26.609], [-8.562, 0.737, 25.661], [-3.943, 0.163, 25.252], [-9.122, -3.365, 25.381], [-5.903, -3.484, 28.34]]}, "structure_relaxed_in_r2scan": {"lattice_angstrom": [[-7.861, 3.931, 0.0], [-3.93, -11.792, 0.0], [-1.9, 2.01, 43.5]], "species": ["As", "As", "Ba", "Ba", "Ba", "Ba", "Ba", "Ba", "P", "P", "P", "P", "P", "Ga", "Ga", "Ga", "Ga", "Ga", "Ga", "Ga", "As", "As", "As", "As", "As", "As", "As", "Ga", "Ga", "Ga", "Ga", "Ga", "Ga", "Ga", "P", "P", "P", "P", "P", "P", "P", "Ga", "Ga", "Ga", "Ga", "Ga", "Ga", "Ga", "As", "As", "As", "As", "As", "As", "As", "Ga", "Ga", "Ga", "Ga", "Ga", "Ga", "Ga", "P", "P", "P", "P", "P", "P", "P", "Ga", "Ga", "Ga", "Ga", "Ga", "Ga", "Ga", "As", "As", "As", "As", "As", "As", "As", "Ga", "Ga", "Ga", "Ga", "Ga", "Ga", "Ga", "P", "P", "P", "P", "P", "P", "P", "Ga", "Ga", "Ga", "Ga", "Ga", "Ga", "Ga", "As", "As", "As", "As", "As", "As", "As", "Ga", "Ga", "Ga", "Ga", "Ga", "Ga", "Ga", "P", "P", "P", "P", "P", "P", "P", "Ga", "Ga", "Ga", "Ga", "Ga", "Ga", "Ga", "As", "As", "As", "As", "As", "As", "As", "Ba", "Ba", "Ba", "Ba", "Ba", "Ba", "As", "As", "Ba", "Ba", "Ba", "Ba", "Ba", "Ba", "Ba", "Ba", "Ba", "Ba", "Ba", "Ba", "Ba", "Ba", "Ba", "Ba", "Ba", "Ba"], "cartesian_positions_angstrom": [[-9.214, -3.367, -16.738], [-6.354, -7.648, -15.961], [-8.336, -5.613, -13.962], [-4.144, 2.107, -14.016], [-7.682, -2.017, -14.036], [-8.002, 2.137, -13.864], [-3.924, -1.948, -13.684], [-5.074, -8.348, -12.12], [-10.23, -7.519, -12.646], [-5.826, -4.257, -12.622], [-2.096, 0.27, -12.511], [-5.976, 0.056, -12.517], [-1.955, -4.259, -12.51], [-10.155, -2.863, -12.17], [-8.167, -7.742, -11.404], [-4.022, 0.133, -11.077], [-7.857, -0.016, -11.067], [-4.095, -11.624, -11.052], [-3.976, -4.077, -11.091], [-7.822, -3.815, -11.165], [-3.806, -6.123, -9.865], [-7.909, -5.864, -9.805], [-7.919, -9.666, -9.738], [-3.925, -9.686, -9.634], [-3.936, -1.965, -9.79], [-7.902, 2.022, -9.749], [-7.778, -1.942, -9.619], [-5.9, -9.823, -8.276], [-9.823, -5.896, -8.266], [-5.924, 1.992, -8.29], [-5.877, -5.969, -8.401], [-1.986, -1.968, -8.307], [-1.962, -5.91, -8.282], [-5.822, -1.966, -8.236], [-9.825, -7.858, -6.934], [-9.819, -3.93, -6.928], [-1.97, -3.933, -6.96], [-5.904, -7.858, -6.948], [-5.869, -3.986, -6.989], [-5.886, 0.019, -6.941], [-1.989, -0.01, -6.952], [-7.861, -7.862, -5.61], [-7.861, -3.931, -5.61], [-7.861, 0.0, -5.61], [-3.93, -7.862, -5.61], [-3.93, -3.931, -5.61], [-3.93, 0.0, -5.61], [0.0, 0.0, -5.61], [-7.861, -5.896, -4.171], [-7.861, -1.965, -4.171], [-7.861, 1.965, -4.171], [-3.93, -5.896, -4.171], [-3.93, -1.965, -4.171], [-3.93, 1.965, -4.171], [-3.93, -9.827, -4.171], [-9.826, -5.896, -2.731], [-9.826, -1.965, -2.731], [-1.965, -1.965, -2.731], [-5.896, -5.896, -2.731], [-5.896, -1.965, -2.731], [-5.896, 1.965, -2.731], [-5.896, -9.827, -2.731], [-9.826, -7.862, -1.39], [-9.826, -3.931, -1.39], [-1.965, -3.931, -1.39], [-5.896, -7.862, -1.39], [-5.896, -3.931, -1.39], [-5.896, 0.0, -1.39], [-1.965, 0.0, -1.39], [-7.861, -7.862, -0.048], [-7.861, -3.931, -0.048], [-7.861, 0.0, -0.048], [-3.93, -7.862, -0.048], [-3.93, -3.931, -0.048], [-3.93, 0.0, -0.048], [0.0, 0.0, -0.048], [-7.861, -5.896, 1.39], [-7.861, -1.965, 1.39], [-7.861, 1.965, 1.39], [-3.93, -5.896, 1.39], [-3.93, -1.965, 1.39], [-3.93, 1.965, 1.39], [-3.93, -9.827, 1.39], [-9.826, -5.896, 2.83], [-9.826, -1.965, 2.83], [-1.965, -1.965, 2.83], [-5.896, -5.896, 2.83], [-5.896, -1.965, 2.83], [-5.896, 1.965, 2.83], [-5.896, -9.827, 2.83], [-9.826, -7.862, 4.172], [-9.826, -3.931, 4.172], [-1.965, -3.931, 4.172], [-5.896, -7.862, 4.172], [-5.896, -3.931, 4.172], [-5.896, 0.0, 4.172], [-1.965, 0.0, 4.172], [-7.861, -7.862, 5.513], [-7.861, -3.931, 5.513], [-7.861, 0.0, 5.513], [-3.93, -7.862, 5.513], [-3.93, -3.931, 5.513], [-3.93, 0.0, 5.513], [0.0, 0.0, 5.513], [-7.848, -5.896, 6.958], [-7.845, -1.954, 6.949], [-7.868, 1.955, 6.946], [-3.955, -5.881, 6.946], [-3.937, -1.961, 6.965], [-3.905, 1.954, 6.949], [-3.947, -9.828, 6.95], [-9.834, -5.906, 8.356], [-1.972, -5.818, 8.338], [-5.883, 1.898, 8.345], [-1.966, -1.953, 8.398], [-5.9, -1.966, 8.422], [-5.895, -5.896, 8.426], [-5.89, -9.825, 8.427], [-9.781, -7.928, 9.636], [-9.896, -3.87, 9.605], [-1.917, -0.004, 9.762], [-5.93, -3.93, 9.774], [-5.892, -7.86, 9.792], [-1.99, -3.9, 9.754], [-5.879, -0.001, 9.773], [-8.006, -3.823, 10.958], [-7.737, 3.836, 11.021], [-7.893, -7.936, 11.071], [-3.883, -7.767, 11.091], [-3.88, -0.012, 11.114], [-7.876, 0.032, 11.099], [-3.958, -3.952, 11.135], [-11.083, -5.924, 12.406], [-8.541, -5.845, 12.412], [-7.562, -9.843, 12.579], [-8.063, -1.964, 12.534], [-4.227, -5.916, 12.632], [-7.743, 2.009, 12.673], [-3.885, -1.962, 12.635], [-5.879, -0.164, 14.11], [-2.026, -3.915, 14.143], [-6.25, -3.978, 14.015], [-1.595, 0.372, 14.266], [-2.498, -7.686, 14.613], [-9.376, -8.151, 14.376], [-4.505, -8.851, 17.014], [-7.748, -2.433, 16.67], [-6.457, -6.362, 17.635], [-10.273, -2.922, 18.69], [-3.129, 1.47, 18.278], [-10.803, -7.223, 18.501], [-5.029, -2.582, 18.312], [-8.016, 0.494, 17.982], [-4.714, -8.978, 22.046], [-7.92, -5.573, 21.746], [-1.948, -1.501, 21.611], [-9.262, -9.34, 21.792], [-4.152, -4.675, 23.7], [-7.065, -1.254, 22.01], [-10.216, -7.196, 25.426], [-5.827, -7.457, 26.555], [-8.72, 0.814, 25.688], [-4.173, 0.082, 25.18], [-8.865, -3.302, 25.431], [-5.797, -3.633, 28.493]]}}], "notes_on_the_results": {"notes": ["in cells 1 and 2 the two interfaces together are rich in the semiconductor's anions, as the search could choose among a face's endings and add atoms; a real contact with fewer to draw on could have another barrier", "in cell 1 none of the contact's atoms is clear of the semiconductor's, so the Fermi level is the reacted layer's, which needn't be a metal", "in all of its cells the two crystals have mixed, so the interface isn't abrupt: the barrier there is that of the mixed layer found, and not of the contact's own crystal and face, and the interface energy includes the heat of that reaction, as far as this thin cell and short search let it go", "the search could add or remove atoms at the chemical potentials given, as if from a reservoir, and the interface energy includes what that gained; had the two crystals been their only source, with pure elements left over or the alloy's proportions shifted, the same cells would give −1.44 J/m², or less if those elements reacted in turn", "along (001) this ordered alloy is a stack of pure planes, and the search tried only three of each face's four endings, so which parent compound's layer meets the contact, and a surplus of up to a plane, may come from that limit or from only a slight preference"]}, "run_times": ["structure search with the learned potential PET-MAD, 2 runs (94 to 165 atoms): 329 to 478 s each on 16 vCPUs (AMD EPYC).", "r²SCAN relaxation in our DFT code (94 atoms): 417 s on 16 vCPUs (AMD EPYC).", "r²SCAN single point in our DFT code (94 atoms): 1,021 s on 16 vCPUs (Intel Xeon).", "r²SCAN relaxation in our DFT code (165 atoms): 652 s on 60 vCPUs (AMD EPYC).", "r²SCAN single point in our DFT code (165 atoms): 118 s on 60 vCPUs (AMD EPYC)."]}